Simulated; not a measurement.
{"formula": "Sr3CaAs2N", "space_group": "Immm", "property": "magnetic ground state among collinear orders", "method": {"name": "r²SCAN+rVV10", "program": "dft", "known_error": "On metals with no moment on V to Ni or in an f shell in our tests, it told rightly whether a magnet has a net moment or is an antiferromagnet in 4 of 7, gave moments to 7 of 18 that have no magnetic order, and made weak magnets' moments several times too large. Its competing phases and elements may have used any of our builds. Put on one zero, their energies agreed within 0.13 meV per atom in nine of ten, but about one magnetic run in fifty ended in another state."}, "notes": ["The moments are spins alone, and a site's is that within a sphere whose radius is about 0.4 of its atom's shortest bond."], "caution": "Some of these results are doubtful; see the notes after them.", "structure": {"cell": {"a": 4.743, "b": 4.82, "c": 16.135}, "sites": [["Sr", "2a", 0, 0, 0], ["Sr", "4j", 0.5, 0, 0.3307], ["Ca", "2c", 0.5, 0.5, 0], ["As", "4j", 0.5, 0, 0.1348], ["N", "2d", 0.5, 0, 0.5]], "relaxed_in": "r²SCAN+rVV10", "starting_structure": "a calculated one from the Alexandria database"}, "values": {"magnetic_order": "antiferromagnetic", "kind_of_order_is_decided_in_this_method": false, "net_moment_μB_per_formula_unit": 0.0, "site_moments_μB": {"N": [0.38, -0.38]}, "list_of_orders": [{"order": "parallel spins", "energy_meV_per_magnetic_atom": -31}, {"order": "the ground state's order (spins opposed in none of the N–N pairs at 4.73 Å and all at 8.75 Å)", "energy_meV_per_magnetic_atom": -31}, {"order": "spins opposed in all of the N–N pairs at 4.73 Å and half at 8.75 Å", "energy_meV_per_magnetic_atom": -26}, {"order": "no moments", "energy_meV_per_magnetic_atom": 0}]}, "ground_state": {"method": "r²SCAN+rVV10", "program": "dft", "energy_above_hull_meV_per_atom": 52}, "notes_on_the_results": {"notes": ["By their coarse meshes of k-points, the list's energies can be several meV off.", "The magnetic order is undecided, since the lowest states are too close to rank with confidence. One of them has a net moment of 0.4 μB per formula unit, and the values are for another. Spins are parallel out to 6.76 Å, and opposed in all of the N–N pairs at 8.75 Å and in none at 9.49 Å. The spins form alternating (001) layers, 8.1 Å apart. Only some starts reach its moments, and DFT often gives such a metal moments that the real one lacks, so this one's may not be real.", "This is the lowest state found from six collinear starts. The list's distances and energies, per N, are from rougher runs with fewer k-points, on the structure relaxed from parallel spins. With the full k-points, and relaxed only where that promised a gain, this state lies 1.8 meV per N below parallel spins."]}}